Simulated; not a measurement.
{"formula": "CaFe2O2(AsO4)2", "space_group": "C2/m", "property": "magnetic ground state among collinear orders", "method": {"name": "r²SCAN+U (U = 2.5 eV on Fe)", "program": "dft", "known_error": "On oxides and halides with a U in our tests, it told rightly whether a magnet has a net moment or is an antiferromagnet in 158 of 184, missed measured ordered moments by 0.3 μB on average, and gave an order to 10 of 11 that really have none. Its competing phases and elements may have used any of our builds. Put on one zero, their energies agreed within 0.13 meV per atom in nine of ten, but about one magnetic run in fifty ended in another state."}, "notes": ["The moments are spins alone, and a site's is that within a sphere whose radius is about 0.4 of its atom's shortest bond.", "A label such as O1 counts that element's sites, in the structure's order.", "In our tests on oxides, the gap in r²SCAN with a U missed measured ones by 0.5 eV on average, and was about as often too wide as too narrow."], "caution": "Some of these results are doubtful; see the notes after them.", "structure": {"cell": {"a": 8.846, "b": 5.886, "c": 7.706, "beta": 113.95}, "sites": [["Ca", "2a", 0, 0, 0], ["Fe", "4f", 0.25, 0.25, 0.5], ["As", "4i", 0.4236, 0, 0.2161], ["O", "4i", 0.1719, 0, 0.5724], ["O", "4i", 0.2721, 0, 0.0043], ["O", "4i", 0.3347, 0, 0.3792], ["O", "8j", 0.0461, 0.2651, 0.2597]], "relaxed_in": "r²SCAN+U (U = 2.5 eV on Fe)", "starting_structure": "a calculated one from the Alexandria database"}, "values": {"magnetic_order": "antiferromagnetic", "kind_of_order_is_decided_in_this_method": true, "net_moment_μB_per_formula_unit": 0.0, "site_moments_μB": {"Fe": [3.32, -3.32], "O1": [0.05, -0.05], "O3": [0.12, -0.12]}, "list_of_orders": [{"order": "the ground state's order (spins opposed in none of the Fe–Fe pairs at 2.94 Å, all at 4.42 Å and none at 7.16 Å)", "energy_meV_per_magnetic_atom": -1.8}, {"order": "spins opposed in none of the Fe–Fe pairs at 2.94 Å, all at 4.42 Å and all at 7.16 Å", "energy_meV_per_magnetic_atom": -1.8}, {"order": "spins opposed in none of the Fe–Fe pairs at 2.94 Å, none at 4.42 Å and all at 7.16 Å", "energy_meV_per_magnetic_atom": -0.1}, {"order": "parallel spins", "energy_meV_per_magnetic_atom": 0}, {"order": "spins opposed in all of the Fe–Fe pairs at 2.94 Å, none at 4.42 Å and all at 7.16 Å", "energy_meV_per_magnetic_atom": 32}]}, "ground_state": {"method": "r²SCAN+U", "program": "dft", "energy_above_hull_meV_per_atom": 156}, "notes_on_the_results": {"notes": ["By their coarse meshes of k-points, the list's energies can be several meV off.", "Another structure of this formula, one from the Materials Project in space group Cccm, lies 18 meV per atom below the crystal.", "Spins are parallel out to 2.94 Å, and opposed in all of the Fe–Fe pairs at 4.42 Å and in all at 5.31 Å.", "This is the lowest state found from 11 collinear starts. The list's distances and energies, per Fe, are from rougher runs with fewer k-points, on the structure relaxed from parallel spins. With the full k-points, and relaxed only where that promised a gain, this state lies 1.8 meV per Fe below parallel spins. Relaxing this order promised next to no gain, so its structure is the one to which the parallel start relaxed. The list leaves out further states, from +7.8 up.", "The electrons with a U may settle in several states, and this is the lowest that a search found in this cell."]}}